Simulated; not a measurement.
{"material": "amorphous Sb₁₆Ge₉Se₇₅", "nominal_atomic_percent": {"Ge": 9.0, "Sb": 16.0, "Se": 75.0}, "how_its_cells_were_made": "A learned potential (a NEP) cooled 6 melts of about 100 atoms (starting temperature 1200 K) at 0.7 K/ps, under 0.3 GPa, and another, PET-MAD, annealed them. VASP, in r²SCAN+rVV10 without spin, then relaxed each glass's atoms and volume at 0 K. The melts were cooled under a load, which was chosen to bring six trial glasses near their measured densities. So fast a quench leaves more disorder than a real glass has, and the composition may really crystallise or unmix.", "cell": "Number 2 of 6. One cell's values scatter about the glass's.", "atoms_in_the_cell": {"Ge": 9, "Sb": 16, "Se": 75}, "structure": {"method": "A learned potential's quench, last relaxed in r²SCAN+rVV10 by our DFT code.", "cubic_cell_side_angstrom": 14.474, "positions_angstrom": {"Ge": [[1.69, 6.2, 3.24], [0.69, 2.0, 12.38], [8.6, 12.75, 7.75], [1.91, 12.19, 8.0], [4.17, 1.71, 12.81], [1.69, 1.19, 7.72], [9.37, 3.9, 0.18], [2.1, 7.83, 9.49], [14.03, 6.54, 11.56]], "Sb": [[9.99, 2.51, 3.32], [9.47, 6.25, 3.06], [11.99, 9.22, 3.1], [2.81, 4.84, 0.25], [9.05, 5.24, 11.52], [9.89, 11.28, 10.74], [9.19, 1.32, 9.49], [11.12, 11.6, 0.17], [6.11, 11.8, 5.07], [0.67, 13.69, 4.28], [0.57, 3.18, 5.33], [12.19, 14.33, 12.04], [6.28, 13.6, 1.27], [7.52, 9.31, 7.73], [2.47, 0.61, 1.39], [2.01, 9.33, 2.58]], "Se": [[11.58, 13.32, 3.59], [0.27, 14.23, 11.75], [3.33, 7.7, 4.05], [1.95, 6.54, 11.52], [7.25, 11.5, 9.26], [6.45, 4.75, 11.38], [13.56, 8.48, 12.84], [4.02, 4.9, 7.87], [4.01, 13.29, 7.69], [5.41, 9.56, 6.31], [9.04, 8.14, 4.8], [6.02, 5.68, 6.87], [9.17, 3.81, 8.68], [13.04, 4.85, 12.86], [14.34, 6.37, 4.8], [2.73, 11.38, 4.67], [11.42, 3.5, 1.31], [7.33, 11.18, 1.22], [11.63, 1.33, 8.56], [0.6, 13.31, 1.65], [6.66, 7.89, 11.56], [2.69, 2.83, 11.31], [10.75, 12.88, 8.83], [9.91, 12.03, 2.58], [9.59, 2.9, 12.51], [10.01, 9.2, 14.33], [4.93, 6.47, 0.52], [12.31, 11.72, 12.0], [3.43, 0.55, 9.22], [7.14, 2.72, 5.34], [13.15, 11.99, 4.77], [0.21, 13.81, 7.57], [14.26, 8.72, 4.47], [6.15, 1.02, 11.68], [0.34, 3.1, 8.0], [10.89, 7.6, 6.25], [13.27, 10.48, 1.2], [2.43, 6.56, 7.5], [3.43, 9.79, 9.84], [6.2, 2.81, 10.11], [1.61, 10.39, 6.53], [7.89, 3.06, 1.84], [11.52, 3.69, 8.2], [5.83, 8.0, 9.35], [10.79, 9.13, 9.52], [13.35, 3.12, 11.31], [13.34, 6.54, 9.28], [4.8, 3.03, 0.18], [11.52, 9.57, 7.28], [7.76, 0.44, 7.44], [13.47, 1.46, 4.3], [3.3, 14.13, 13.58], [12.16, 14.38, 0.3], [3.6, 9.35, 13.02], [1.63, 11.35, 10.19], [9.04, 13.25, 13.31], [6.5, 10.08, 3.15], [11.19, 8.48, 12.47], [2.69, 1.67, 5.61], [5.76, 1.02, 4.39], [11.84, 6.86, 2.14], [5.02, 11.13, 12.71], [14.39, 8.65, 9.02], [7.56, 14.17, 3.54], [0.65, 2.44, 0.18], [6.15, 4.79, 4.71], [8.72, 6.06, 14.03], [4.34, 8.73, 0.75], [9.85, 0.45, 0.26], [7.13, 9.96, 12.47], [0.94, 7.14, 1.22], [10.26, 4.58, 4.86], [8.72, 11.48, 5.79], [2.59, 4.09, 2.79], [4.17, 13.05, 2.53]]}}, "density": {"method": "The volume that VASP's r²SCAN+rVV10 gave after the learned potential's quench.", "known_error": "It was about 4% under the measured density in 32 chalcogenide glasses and films.", "g_per_cm3": 4.67}, "thermal_conductivity": {"method": "Calculated by the harmonic theory of Allen and Feldman, in r²SCAN+rVV10 without spin, by our plane-wave PAW DFT code. That relaxed the cell's atoms again at its volume, to 0.003 eV/Å, and found its force constants by perturbation theory, at 300 eV and Γ. They were interpolated to 4×4×4 wavevectors. The long-ranged forces of the Born charges are left out in this cell, where the filled and empty levels at that k-point, which may be a defect's, lie within 0.5 eV, and the levels there are smeared by 0.05 eV. A mode's diffusivity sums its couplings to the others by the heat flux, and we gave that sum's delta function a Gaussian's standard deviation of 0.35 meV, which is four spacings of the lower half of the modes. The modes have Bose–Einstein statistics, and the structure is frozen at every temperature. Anharmonicity, the long free paths of sound waves, any electrons' heat and a film's interfaces are left out.", "known_error": "It usually reads low, and it failed its check on changes. For about 35 chalcogenide glasses and films at room temperature, it gave a median of about 0.75 of the measured value, and 0.6 to 1.15 for eight in ten. Most bulk selenides read about 0.7, as did Ge₂Sb₂Te₅, the best-measured film, while one laboratory's films and two Te-rich glasses mostly read high. It followed the changes among bulk Ge–Ga–Se glasses, but among like tellurides it did worse than assuming none. Other temperatures are unchecked, and many such glasses soften or crystallise below 600 K.", "at_300_k_w_per_m_k": 0.133, "along_x_y_and_z_at_300_k_w_per_m_k": [0.105, 0.151, 0.142], "by_temperature_w_per_m_k": {"100 K": 0.123, "150 K": 0.129, "200 K": 0.131, "250 K": 0.132, "300 K": 0.133, "400 K": 0.133, "500 K": 0.134, "600 K": 0.134}}, "run_times": ["r²SCAN+rVV10 relaxation, perturbation theory and Allen–Feldman sums in our DFT code (100 atoms): 1,060 s on 16 vCPUs (AMD EPYC)."]}